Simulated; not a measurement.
{"formula": "Ca7SeBr12", "space_group": "R-3", "property": "relaxed structure and formation energy", "method": {"name": "r²SCAN+rVV10", "program": "dft"}, "notes": ["A learned potential took the relaxation's first steps, and DFT finished it. No distortion of lower symmetry was looked for, except any that an order of spins or orbitals brings, so the crystal may be unstable against one.", "The hull is built from a list of measured and predicted phases of these elements, in the same method. Most of those were relaxed by a learned potential and then loosely by DFT, which in a few left the potential's cell as it was.", "A label such as Ca1 counts that element's sites, in the structure's order.", "The formation energy is relative to fcc Ca, trigonal Se and solid Br₂.", "Our list of phases has no other structure of this formula, so none was compared.", "The gap of a halide in r²SCAN+rVV10 is typically 25 to 35% too narrow, by our tests."], "values": {"formation_energy_eV_per_atom": -2.282, "energy_above_hull_meV_per_atom": 20, "cohesive_energy_eV_per_atom": 4.08, "band_gap_eV": 4.61, "gap_is_direct": false, "least_direct_gap_eV": 4.7, "density_g_per_cm3": 3.37, "volume_Å3_per_atom": 32.52, "magnetic_order": "none", "dimensions_of_bonding": 3, "is_polar": false, "nearest_neighbours_Å": {"Ca–Br": 2.86, "Ca–Se": 2.98}, "neighbours": {"Ca1": "6 Br at 2.88 Å [CaBr₆ octahedron]", "Ca2": "5 Br at 2.86 to 2.91 Å and 1 Se at 2.98 Å [CaBr₅Se octahedron, angles 88 to 95°]", "Se": "6 Ca at 2.98 Å", "Br1": "3 Ca (1 at 2.86, 1 at 2.88 and 1 at 2.89 Å)", "Br2": "3 Ca (1 at 2.87, 1 at 2.88 and 1 at 2.91 Å)"}, "lowest_mixture_of_other_formulas": [{"formula": "CaBr2", "space_group": "R-3m", "share_of_atoms": 0.9, "formation_energy_eV_per_atom": -2.298, "structure_is_from": "Alexandria"}, {"formula": "CaSe", "space_group": "Fm-3m", "share_of_atoms": 0.1, "formation_energy_eV_per_atom": -2.337, "structure_is_from": "the Materials Project"}], "energy_above_that_mixture_meV_per_atom": 20}, "structure": {"cell": {"a": 14.854, "c": 10.212}, "sites": [["Ca", "3a", 0, 0, 0], ["Ca", "18f", 0.0453, 0.1812, 0.3314], ["Se", "3b", 0, 0, 0.5], ["Br", "18f", 0.0284, 0.5864, 0.1606], ["Br", "18f", 0.0452, 0.1731, 0.8308]], "relaxed_in": "r²SCAN+rVV10", "before_relaxation": {"source": "a calculated one from the Alexandria database", "space_group": "R-3", "cell": {"a": 15.201, "c": 10.409}, "sites": [["Ca", "3a", 0, 0, 0], ["Ca", "18f", 0.0438, 0.1807, 0.3331], ["Se", "3b", 0, 0, 0.5], ["Br", "18f", 0.0298, 0.584, 0.1576], ["Br", "18f", 0.0432, 0.168, 0.8276]]}}, "notes_on_the_results": {"notes": ["Through its 6 Br, Ca1 shares edges with 6 Ca. Through its 1 Se and 5 Br, Ca2 shares edges with 6 Ca, and corners with 3 Ca (Ca–Br/Se–Ca 174 to 180°).", "The CaBr₂ in the mixture lies 7 meV per atom below a measured form, which is in space group Pnnm (COD 4031227).", "No moments survive from a start with parallel spins.", "The band gap is indirect, from Γ to the zone-boundary point k = (0.5, 0.5, 0). The least direct gap lies at the zone-boundary point k = (0.5, 0.5, 0). Here k is in the reciprocal axes of the conventional cell."], "on_the_method": {"known_error": "On compounds with a large volume per atom in our tests, it missed measured formation enthalpies by 0.06 eV per atom and volumes by 1.7% on average. Its competing phases and elements may have used any of our builds. Put on one zero, their energies agreed within 0.13 meV per atom in nine of ten, but about one magnetic run in fifty ended in another state."}}, "run_times": {"relaxation_and_ground_state": ["The learned potential PET-MAD, first guess at the structure, which DFT may not use (20 atoms): 9 s on 4 vCPUs (AMD EPYC).", "r²SCAN+rVV10 single point, 2 runs (20 atoms): 11 s (3×3×3 k-mesh, spin-polarised) and 11 s (4×4×4 k-mesh) on 16 vCPUs (Intel Xeon).", "r²SCAN+rVV10 relaxation (20 atoms, 3×3×3 k-mesh, 5 steps): 12 s on 16 vCPUs (Intel Xeon).", "r²SCAN+rVV10 single point with band energies, 2 runs (20 atoms, 3×3×3 k-mesh): 22 s (bands at 39 k-points) and 23 s (bands at 32 k-points) on 16 vCPUs.", "Together these used 22 vCPU-minutes."]}}